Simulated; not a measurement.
{"material": "amorphous SiO₂/largely crystalline HfO₂ with an oxide layer of 75% B and 25% Tm", "family": "dipole layers between amorphous silica and largely crystalline hafnia", "design": {"dopant": "Tm", "codopant": "B", "share": 75}, "added_cations_1e14_per_cm2": {"B": 5.44, "Tm": 1.81}, "method": "Learned potentials made this structure. NEP89 quenched the two films, and PET-MAD relaxed them, and then, with every mass set to 25 u, melted the middle of the stack at 5000 K, held it at 3200 K for 4.5 ps, cooled it to 1400 K in 9 ps and then to 100 K, and relaxed it. r²SCAN in our DFT code at 500 eV (PAW, Γ point, dipole correction) then relaxed it for up to 12 steps, towards 0.12 eV/Å. Atoms tagged 0 stayed where the potentials put them, and those tagged 2 moved as one body. The undoped stacks' and crystalline oxides' values were calculated beforehand in our DFT code, with the same PAW files. A threshold shift is the vacuum step of a blank, which is the same stack with a layer of HfO₂, less this stack's. The learned potential is poor for open 4f shells, so it melted Lu in place of Tm, and only the DFT relaxation tells the two apart. There Tm is trivalent, with its 4f electrons held in the core, so their levels are left out of the gap.", "check_against_measurements": "This method missed its check: for six elements, differences between mean shifts were 0.32 V off, where 0.25 was allowed and predicting no change gives 0.44. That supports a large change's direction, and not its size. The other quantities are unchecked. No measured shift was compared for B. No measured shift was compared for Tm.", "limits": "There is no silicon channel, gate metal or fixed charge, and the layer was put at the interface by hand. The potentials have no explicit long-range electrostatics. PET-MAD's energies favour large dipoles more than r²SCAN's do, so it probably exaggerates differences between layers. The slab's free faces can set its gap. The melt's height is fixed by an assumed volume for each oxide, which the added thickness mostly repeats.", "note": "This is one small glass. Its step scatters from glass to glass by 0.6 to 1.2 V, depending on the layer, so only the mean of many is a prediction. A state's shares are as our DFT code divides it among the atoms, and another division would give other shares.", "caution": "Some of these results are doubtful; see the notes after them.", "zero_of_the_shifts": "The blank only adds HfO₂ to HfO₂, which should shift nothing, yet its vacuum step lies 0.26 ± 0.05 V from that of the stack with no layer, for an unknown cause. So the zero of these shifts is unsure by about that much, and those from the blank were mostly more negative than the measured ones. This layer's mean shift is negative from the blank and positive from the stack with no layer, so the calculation doesn't show which way it moves a threshold.", "threshold_shift_of_all_cells_V": {"mean": -0.228, "standard_error": 0.086, "cells": 127, "mean_from_the_stack_with_no_layer": 0.036}, "r2SCAN": {"vacuum_step_hafnia_less_silica_eV": -1.137, "slab_gap_eV": 4.153, "highest_filled_state_shares": {"O": 0.94, "Si": 0.0, "Hf": 0.06, "B": 0.0, "Tm": 0.0}, "lowest_empty_state_shares": {"O": 0.41, "Si": 0.0, "Hf": 0.58, "B": 0.01, "Tm": 0.0}, "threshold_shift_V": -0.54, "largest_force_left_eV_per_angstrom": 0.119, "dopants": {"B": {"effective_coordination_number": 2.95, "oxygen_bond_angstrom": 1.371, "share_of_its_oxygens_on_Si": 0.35, "share_of_its_oxygens_on_Hf": 0.59}, "Tm": {"effective_coordination_number": 5.58, "oxygen_bond_angstrom": 2.249, "share_of_its_oxygens_on_Si": 0.54, "share_of_its_oxygens_on_Hf": 0.62}}, "Si_O_Si_bridges": 42, "oxygens_on_one_Si": 12, "O_O_bonds": 0}, "structure_from_the_learned_potentials": {"cell_angstrom": [10.5, 10.5, 29.0], "elements": "O O O O Si O O Si Si Si O O Si O O O O Si Si O O O O O Si Si O Si O O O O O Si Si Si O Si Si Si Si O O O O O O Si O O O O O O O O O O Si Si Si O O Si O O Si O O O Si O O O Hf O O Hf O O O Hf O O Hf O Hf Hf O O O O Hf Hf Hf O O O Hf Hf O O O O O O O Hf Hf Hf Hf O O Hf Hf O O O O Hf O O Hf Hf O Hf O Hf O O O Hf O O O O O O Hf O O O O O O B O Tm Tm O O O O O B B O O B B O O O B", "tags": "01001011111001110110111010011010100000000111001001101010000100000110111021211212122221222112111221122222221111111222111112112112121212122222121111111111111111111111", "positions_angstrom": [[6.782, 2.084, 7.582], [8.724, 8.468, 11.041], [2.41, 1.189, 8.38], [6.141, 0.869, 5.343], [0.485, 6.602, 12.32], [6.708, 7.78, 6.611], [5.253, 8.91, 14.262], [0.091, 0.963, 11.641], [10.09, 5.4, 9.846], [4.431, 10.027, 13.445], [2.375, 3.387, 12.114], [4.824, 8.987, 5.464], [7.979, 6.825, 7.029], [4.886, 2.262, 11.956], [4.979, 5.934, 9.922], [0.405, 6.563, 10.685], [10.348, 5.186, 8.264], [2.49, 0.349, 9.764], [8.133, 7.468, 9.956], [9.706, 1.882, 7.985], [1.521, 0.935, 10.89], [8.233, 10.312, 13.767], [8.537, 5.856, 10.194], [5.014, 4.557, 7.78], [5.214, 0.931, 11.124], [10.426, 5.354, 6.649], [1.465, 5.712, 6.197], [0.786, 3.716, 11.966], [2.146, 9.312, 9.407], [2.702, 5.34, 8.475], [0.164, 4.018, 10.488], [10.083, 3.88, 6.092], [10.477, 2.394, 12.42], [9.359, 0.531, 8.819], [7.016, 2.098, 5.97], [4.957, 0.007, 6.071], [5.346, 5.989, 5.521], [6.513, 0.741, 8.439], [1.21, 9.049, 8.103], [5.143, 7.518, 6.131], [9.977, 2.309, 6.438], [6.501, 7.846, 10.294], [0.118, 10.4, 12.875], [0.55, 5.048, 12.848], [9.336, 6.486, 6.154], [7.905, 10.429, 8.458], [3.957, 0.349, 10.351], [2.366, 6.455, 7.348], [0.948, 1.643, 6.104], [5.607, 10.278, 12.23], [6.308, 1.158, 9.986], [7.331, 5.355, 7.218], [7.488, 7.855, 14.844], [8.602, 1.874, 5.63], [3.903, 3.663, 10.089], [1.222, 7.476, 7.893], [6.362, 3.542, 5.569], [3.753, 7.246, 6.994], [2.174, 0.802, 6.784], [5.325, 7.003, 11.021], [5.979, 4.816, 6.499], [10.334, 9.829, 8.378], [5.356, 10.391, 7.668], [4.13, 4.898, 9.096], [1.809, 9.721, 6.755], [3.96, 7.706, 11.463], [3.919, 3.53, 11.709], [3.577, 0.885, 5.963], [9.503, 0.814, 10.431], [4.589, 4.748, 12.541], [9.75, 10.334, 14.259], [8.545, 7.534, 8.349], [7.687, 5.571, 21.831], [3.347, 3.929, 15.756], [2.435, 6.69, 22.128], [2.715, 7.227, 19.822], [6.105, 6.525, 12.409], [9.437, 1.439, 22.129], [0.924, 6.305, 18.132], [7.685, 8.098, 21.639], [9.957, 4.052, 18.965], [4.185, 4.107, 23.228], [4.177, 2.85, 21.644], [5.935, 8.063, 23.59], [2.435, 1.442, 22.129], [9.433, 6.956, 19.884], [5.937, 6.689, 22.122], [4.184, 9.356, 23.226], [2.438, 5.256, 23.657], [5.818, 7.718, 17.634], [10.06, 9.051, 15.274], [0.682, 8.097, 21.641], [7.416, 7.758, 19.272], [3.822, 1.899, 15.778], [4.064, 3.066, 19.524], [5.938, 5.255, 23.651], [0.683, 2.848, 21.646], [6.223, 9.391, 19.703], [6.328, 1.351, 17.296], [5.936, 1.439, 22.127], [9.436, 2.812, 23.599], [2.433, 8.064, 23.597], [5.935, 0.003, 23.654], [2.436, 0.005, 23.655], [4.185, 0.324, 21.835], [7.685, 2.847, 21.643], [6.877, 1.143, 19.321], [9.308, 7.138, 15.146], [7.825, 3.329, 19.49], [6.181, 8.926, 16.074], [4.306, 6.527, 18.771], [5.932, 3.552, 19.827], [8.436, 9.692, 19.247], [0.685, 9.352, 23.226], [7.686, 9.352, 23.224], [9.436, 0.002, 23.656], [7.645, 5.352, 18.724], [7.506, 10.3, 16.732], [5.814, 6.694, 20.022], [0.497, 2.415, 19.382], [0.771, 9.336, 18.471], [7.686, 0.322, 21.837], [9.377, 5.711, 17.899], [6.67, 4.401, 16.13], [9.435, 8.06, 23.594], [0.824, 7.816, 19.547], [7.587, 2.992, 17.49], [7.687, 4.105, 23.224], [3.402, 4.784, 19.058], [9.435, 5.254, 23.653], [4.988, 5.239, 16.949], [0.686, 4.104, 23.23], [2.869, 6.13, 16.758], [5.934, 2.815, 23.595], [4.425, 2.113, 17.818], [0.686, 0.321, 21.836], [0.688, 5.569, 21.837], [2.434, 2.814, 23.601], [9.438, 6.688, 22.124], [4.177, 8.099, 21.641], [9.332, 1.734, 20.045], [4.185, 5.573, 21.836], [5.881, 2.602, 15.682], [8.825, 7.678, 17.417], [3.999, 0.914, 14.079], [3.705, 5.014, 16.416], [0.17, 1.512, 17.582], [9.577, 9.879, 17.376], [7.406, 8.723, 12.74], [6.245, 5.034, 14.277], [0.57, 6.26, 15.872], [9.734, 7.178, 13.199], [3.075, 9.36, 12.858], [10.093, 0.999, 15.397], [0.605, 1.417, 16.264], [1.468, 6.232, 16.856], [8.526, 5.331, 16.05], [4.968, 0.071, 16.421], [2.948, 8.13, 12.298], [5.667, 5.387, 13.127], [1.879, 1.559, 15.939], [2.378, 1.909, 19.95], [1.875, 7.371, 12.623], [7.207, 10.289, 19.519]]}, "structure_after_r2SCAN": {"cell_angstrom": [10.5, 10.5, 29.0], "elements": "O O O O Si O O Si Si Si O O Si O O O O Si Si O O O O O Si Si O Si O O O O O Si Si Si O Si Si Si Si O O O O O O Si O O O O O O O O O O Si Si Si O O Si O O Si O O O Si O O O Hf O O Hf O O O Hf O O Hf O Hf Hf O O O O Hf Hf Hf O O O Hf Hf O O O O O O O Hf Hf Hf Hf O O Hf Hf O O O O Hf O O Hf Hf O Hf O Hf O O O Hf O O O O O O Hf O O O O O O B O Tm Tm O O O O O B B O O B B O O O B", "tags": "01001011111001110110111010011010100000000111001001101010000100000110111021211212122221222112111221122222221111111222111112112112121212122222121111111111111111111111", "positions_angstrom": [[6.782, 2.084, 7.582], [8.794, 8.476, 10.996], [2.41, 1.189, 8.38], [6.141, 0.869, 5.343], [0.592, 6.588, 12.263], [6.708, 7.78, 6.611], [5.454, 8.86, 14.18], [0.116, 0.975, 11.606], [10.137, 5.384, 9.846], [4.574, 9.97, 13.418], [2.418, 3.364, 12.139], [4.824, 8.987, 5.464], [7.979, 6.825, 7.029], [4.934, 2.272, 11.942], [4.993, 5.955, 9.88], [0.496, 6.543, 10.635], [10.348, 5.186, 8.264], [2.505, 0.356, 9.759], [8.186, 7.462, 9.946], [9.706, 1.882, 7.985], [1.53, 0.994, 10.842], [8.372, 10.299, 13.743], [8.595, 5.857, 10.208], [5.014, 4.557, 7.78], [5.238, 0.937, 11.116], [10.426, 5.354, 6.649], [1.465, 5.712, 6.197], [0.834, 3.698, 11.961], [2.151, 9.321, 9.405], [2.702, 5.34, 8.475], [0.225, 4.003, 10.476], [10.083, 3.88, 6.092], [10.49, 2.393, 12.407], [9.359, 0.531, 8.819], [7.016, 2.098, 5.97], [4.957, 0.007, 6.071], [5.346, 5.989, 5.521], [6.513, 0.741, 8.439], [1.21, 9.049, 8.103], [5.143, 7.518, 6.131], [9.977, 2.309, 6.438], [6.565, 7.835, 10.252], [0.226, 10.38, 12.799], [0.605, 5.044, 12.82], [9.336, 6.486, 6.154], [7.905, 10.429, 8.458], [3.96, 0.352, 10.379], [2.366, 6.455, 7.348], [0.948, 1.643, 6.104], [5.687, 10.259, 12.167], [6.306, 1.189, 9.966], [7.331, 5.355, 7.218], [7.689, 7.811, 14.781], [8.602, 1.874, 5.63], [3.907, 3.68, 10.102], [1.222, 7.476, 7.893], [6.362, 3.542, 5.569], [3.753, 7.246, 6.994], [2.174, 0.802, 6.784], [5.386, 7.009, 10.978], [5.979, 4.816, 6.499], [10.334, 9.829, 8.378], [5.356, 10.391, 7.668], [4.13, 4.898, 9.096], [1.809, 9.721, 6.755], [4.049, 7.759, 11.406], [3.956, 3.531, 11.72], [3.577, 0.885, 5.963], [9.498, 0.822, 10.428], [4.637, 4.747, 12.539], [9.902, 10.316, 14.2], [8.545, 7.534, 8.349], [8.024, 5.494, 21.699], [3.611, 3.893, 15.679], [2.773, 6.613, 21.996], [3.037, 7.156, 19.711], [6.17, 6.497, 12.347], [9.775, 1.362, 21.997], [1.242, 6.243, 17.997], [8.022, 8.02, 21.507], [10.297, 3.978, 18.806], [4.523, 4.03, 23.096], [4.514, 2.773, 21.513], [6.273, 7.986, 23.459], [2.772, 1.364, 21.997], [9.76, 6.874, 19.758], [6.275, 6.612, 21.991], [4.522, 9.279, 23.094], [2.776, 5.179, 23.526], [6.083, 7.68, 17.544], [10.252, 9.031, 15.182], [1.02, 8.02, 21.51], [7.748, 7.697, 19.174], [4.06, 1.871, 15.72], [4.375, 3.007, 19.412], [6.276, 5.178, 23.519], [1.021, 2.77, 21.515], [6.552, 9.329, 19.618], [6.613, 1.3, 17.181], [6.274, 1.362, 21.996], [9.774, 2.735, 23.467], [2.77, 7.986, 23.465], [6.273, -0.074, 23.522], [2.774, -0.072, 23.523], [4.522, 0.247, 21.704], [8.023, 2.77, 21.512], [7.211, 1.076, 19.192], [9.514, 7.105, 15.073], [8.143, 3.265, 19.358], [6.404, 8.89, 15.998], [4.632, 6.47, 18.663], [6.252, 3.465, 19.678], [8.769, 9.626, 19.156], [1.023, 9.275, 23.094], [8.024, 9.274, 23.092], [9.774, -0.075, 23.524], [7.969, 5.277, 18.592], [7.763, 10.216, 16.669], [6.149, 6.606, 19.896], [0.822, 2.36, 19.274], [1.099, 9.236, 18.333], [8.024, 0.245, 21.705], [9.694, 5.633, 17.761], [6.941, 4.334, 15.996], [9.772, 7.983, 23.462], [1.151, 7.733, 19.42], [7.876, 2.937, 17.35], [8.025, 4.028, 23.092], [3.714, 4.716, 18.926], [9.772, 5.177, 23.521], [5.285, 5.198, 16.829], [1.024, 4.027, 23.098], [3.164, 6.112, 16.61], [6.272, 2.738, 23.464], [4.711, 2.025, 17.723], [1.024, 0.244, 21.704], [1.025, 5.492, 21.705], [2.772, 2.737, 23.469], [9.775, 6.611, 21.992], [4.515, 8.022, 21.51], [9.664, 1.675, 19.922], [4.522, 5.496, 21.704], [6.128, 2.545, 15.573], [9.125, 7.61, 17.306], [4.173, 0.868, 14.033], [3.991, 4.991, 16.307], [0.429, 1.415, 17.496], [9.876, 9.835, 17.283], [7.515, 8.692, 12.728], [6.419, 4.982, 14.17], [0.844, 6.275, 15.742], [9.851, 7.204, 13.112], [3.179, 9.299, 12.925], [10.308, 0.981, 15.31], [0.833, 1.389, 16.167], [1.763, 6.212, 16.712], [8.797, 5.275, 15.921], [5.23, 0.034, 16.312], [3.052, 8.108, 12.286], [5.764, 5.354, 13.069], [2.099, 1.587, 15.836], [2.702, 1.839, 19.827], [1.999, 7.311, 12.567], [7.535, 10.225, 19.413]]}, "notes_on_the_results": {"known_limit": "Where our DFT code holds a lanthanide's 4f shell in the core, it uses pslibrary's PAW files with an added f projector. That projector was set by agreement with VASP, so a repeat in VASP isn't wholly independent. "}, "run_times": ["melt and quench of 2 cells with the learned potential PET-MAD, 64 runs (164 atoms): 2,099 to 4,952 s each on 4 vCPUs (AMD EPYC, Intel Xeon).", "r²SCAN relaxation in our DFT code, 128 runs (164 atoms): 104 to 811 s each on 16 vCPUs (AMD EPYC, Intel Xeon).", "HSE06 single point in our DFT code, 4 runs (164 atoms): 453 to 1,046 s each on 16 vCPUs (AMD EPYC, Intel Xeon)."]}